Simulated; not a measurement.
{"formula": "NiCoCr4S8", "space_group": "F-43m", "property": "surface energy and band edges", "of": {"face": "(1 1 0)", "terminations": ["2 S, with 2 Cr at 0.14 Å beneath it as cut", "NiCoCr2S4, with 2 S at 1.64 Å beneath it as cut"]}, "method": {"name": "r²SCAN on a slab, with HSE06 for the band edges that are marked so", "program": "dft", "known_error": "Magnets with a gap are untested, and on ten faces of other crystals ionisation energies were on average 0.8 eV too low in r²SCAN and 0.4 eV off in HSE06, and up to 1.7 and 1.1 too low."}, "notes": ["The slab was started in the crystal's magnetic order, and no other was tried at the face.", "The band edges given are the crystal's own.", "The surface stress is rough: in our test on one face of a metal, it went from 0.8 to 1.9 N/m with the mesh and the thickness.", "The moments are sizes, for each element's outermost atoms, however deep those lie. Each is within a sphere whose radius is about 0.4 of its atom's shortest bond, so a change in that bond at the face changes the value by that alone.", "The cut breaks 11.8 Cr–S (2.38 to 2.41 Å), 1.5 Co–S (2.28 Å) and 1.5 Ni–S (2.26 Å) bonds per nm², for the two new faces together.", "The slab's two sides differ, so its energy and stress are their means, and any pair of numbers is in the order of the terminations.", "The slab's atoms weren't shaken in DFT, so any distortion that orders the orbitals at the face may have been missed. In our tests with a U on six faces whose ions have a choice of orbitals, shaking lowered two surface energies, by 12 and 23%.", "The slab is bare and stoichiometric. A learned potential (PET-OMat) chose its cut and starting positions, from which r²SCAN relaxed it, with its middle held. A reconstruction may have been missed.", "The remaining notes are on the crystal's structure and ground state.", "r²SCAN's large moments can open a gap in a chalcogenide or pnictide of Fe, Co or Ni that is really a metal, as FeSe is, though a real gap may also be over twice as wide.", "r²SCAN can choose the wrong magnetic order, or give one to a crystal that really has none."], "caution": "Some of these results are doubtful; see the notes after them.", "values": {"mean_surface_energy_J_per_m2": 1.03, "ionisation_energy_eV": [5.92, 5.71], "electron_affinity_eV": [5.63, 5.42], "ionisation_energy_hse06_eV": [6.37, 6.41], "electron_affinity_hse06_eV": [4.97, 5.0], "work_function_eV": [5.74, 5.53], "mean_tensile_surface_stress_averaged_over_directions_N_per_m": 0.3, "outer_atoms_move_out_from_slab_middle_A": [{"S": 0.06}, {"Ni": -1.14, "S": 0.04, "Cr": -0.4, "Co": -1.09}], "moment_within_spheres_of_topmost_atoms_μB": [{"Cr": 2.48, "Co": 2.27, "Ni": 1.33}, {"Cr": 2.78, "Co": 2.3, "Ni": 1.29}], "their_moment_within_spheres_in_the_crystal_μB": [{"Cr": 2.67, "Co": 2.28, "Ni": 1.33}, {"Cr": 2.67, "Co": 2.28, "Ni": 1.33}]}, "structure": {"cell": {"a": 9.884}, "sites": [["Ni", "4a", 0, 0, 0], ["Co", "4c", 0.25, 0.25, 0.25], ["Cr", "16e", 0.6251, 0.6251, 0.6251], ["S", "16e", 0.3828, 0.3828, 0.3828], ["S", "16e", 0.8676, 0.8676, 0.8676]], "relaxed_in": "r²SCAN", "starting_structure": "a calculated one from the Materials Project", "slab": {"atoms": 84, "thickness_A": 21.3, "surface_cell": {"a": 6.96, "b": 9.76, "gamma": 90.0}}}, "ground_state": {"method": "r²SCAN", "program": "dft", "energy_above_hull_meV_per_atom": 2, "magnetic_order": "ferrimagnetic"}, "notes_on_the_results": {"notes": ["Relaxing moves Ni atoms by up to 1.5 Å, so the values are of a face that has rearranged, and may no longer end as it was cut.", "The slab has no gap. That may be because its faces have states of their own or charge passes between them, but also because its d or f electrons have filled other orbitals than in the crystal, so all its values are doubtful.", "HSE06 was run on a mesh that is coarse for a slab with no gap, so its band edges are less sure.", "Another cut of this face gives 1.11 J/m².", "The remaining notes are on the crystal's structure and ground state.", "A distortion to a lower symmetry strains the crystal by up to 1.6% and shifts atoms by up to 0.08 Å, which is averaged out in the structure that is given."]}, "run_times": {"this_property": ["The learned potential PET-OMat, first guess at the structure, which DFT may not use (28 atoms): 11 s on 4 vCPUs (Intel Xeon).", "The learned potential PET-OMat, screening and relaxations of candidate slabs, 5 runs: from 8 s (at most 96 atoms) to 4.0 min (at most 96 atoms, 5 faces) on 16 vCPUs, summing to 13 min.", "r²SCAN single point, 28 runs (spin-polarised): from 48 s (28 atoms, 75 k-points) to 33 min (112 atoms, 24 k-points, cell with vacuum) on 16 vCPUs, summing to 3.8 h.", "r²SCAN single point, 2 runs (168 atoms, 24 k-points, spin-polarised, cell with vacuum): 24 to 25 min each on 32 vCPUs (Intel Xeon).", "r²SCAN relaxation in a fixed cell, 15 runs (spin-polarised, cell with vacuum): from 2.5 min (56 atoms, 16 k-points, 5 steps) to 23 min (112 atoms, 6 k-points, 15 steps) on 16 vCPUs (Intel Xeon), summing to 2.7 h.", "r²SCAN relaxation in a fixed cell, 3 runs (168 atoms, spin-polarised, cell with vacuum): from 11 min (6 k-points, 7 steps) to 27 min (12 k-points, 7 steps) on 32 vCPUs (Intel Xeon), summing to 59 min.", "HSE06 single point with band energies (14 atoms, 3×3×3 k-mesh, bands at 6 k-points, spin-polarised): 77 s on 16 vCPUs (Intel Xeon).", "r²SCAN single point with band energies, 2 runs (14 atoms, bands at 1 k-point, spin-polarised): 25 s (3×3×3 k-mesh) and 43 s (75 k-points) on 4 vCPUs (Intel Xeon).", "r²SCAN single point with band energies (84 atoms, 48 k-points, bands at 14 k-points, spin-polarised, cell with vacuum): 21 min on 16 vCPUs (Intel Xeon).", "r²SCAN single point with band energies (168 atoms, 24 k-points, bands at 12 k-points, spin-polarised, cell with vacuum): 32 min on 32 vCPUs (Intel Xeon).", "HSE06 single point, 4 runs (56 atoms, 9 k-points, spin-polarised, cell with vacuum): 11 to 30 min each on 16 vCPUs, summing to 74 min.", "HSE06 single point, 2 runs (112 atoms, 6 k-points, spin-polarised, cell with vacuum): 38 to 78 min each on 32 vCPUs (Intel Xeon).", "Together these used 270 vCPU-hours.", "These runs were for 6 cuts of its faces together."]}}